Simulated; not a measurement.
{"material": "amorphous SiO₂/largely crystalline HfO₂ with an oxide layer of 75% Nb and 25% La", "family": "dipole layers between amorphous silica and largely crystalline hafnia", "design": {"dopant": "Nb", "codopant": "La", "share": 25}, "added_cations_1e14_per_cm2": {"La": 1.81, "Nb": 5.44}, "method": "Learned potentials made this structure. NEP89 quenched the two films, and PET-MAD relaxed them, and then, with every mass set to 25 u, melted the middle of the stack at 5000 K, held it at 3200 K for 4.5 ps, cooled it to 1400 K in 9 ps and then to 100 K, and relaxed it. r²SCAN at 500 eV (PAW, Γ point, dipole correction) then relaxed it for up to 12 steps, towards 0.12 eV/Å. Atoms tagged 0 stayed where the potentials put them, and those tagged 2 moved as one body. The undoped stacks' and crystalline oxides' values were calculated beforehand in the DFT code, with the same PAW files. A threshold shift is the vacuum step of a blank, which is the same stack with a layer of HfO₂, less this stack's.", "check_against_measurements": "This method missed its check: for six elements, differences between mean shifts were 0.32 V off, where 0.25 was allowed and predicting no change gives 0.44. That supports a large change's direction, and not its size. The other quantities are unchecked. No measured shift was compared for Nb.", "limits": "There is no silicon channel, gate metal or fixed charge, and the layer was put at the interface by hand. The potentials have no explicit long-range electrostatics. PET-MAD's energies favour large dipoles more than r²SCAN's do, so it probably exaggerates differences between layers. The slab's free faces can set its gap. The melt's height is fixed by an assumed volume for each oxide, which the added thickness mostly repeats.", "note": "This is one small glass. Its step scatters from glass to glass by 0.6 to 1.2 V, depending on the layer, so only the mean of many is a prediction. A state's shares are as the DFT code divides it among the atoms, and another division would give other shares.", "zero_of_the_shifts": "The blank only adds HfO₂ to HfO₂, which should shift nothing, yet its vacuum step lies 0.26 ± 0.05 V from that of the stack with no layer, for an unknown cause. So the zero of these shifts is unsure by about that much, and those from the blank were mostly more negative than the measured ones. This layer's mean shift is negative from the blank and positive from the stack with no layer, so the calculation doesn't show which way it moves a threshold.", "threshold_shift_of_all_cells_V": {"mean": -0.256, "standard_error": 0.071, "cells": 127, "mean_from_the_stack_with_no_layer": 0.009}, "r2SCAN": {"vacuum_step_hafnia_less_silica_eV": -0.226, "slab_gap_eV": 2.666, "highest_filled_state_shares": {"O": 0.95, "Si": 0.0, "Hf": 0.04, "Nb": 0.0, "La": 0.0}, "lowest_empty_state_shares": {"O": 0.31, "Si": 0.01, "Hf": 0.04, "Nb": 0.63, "La": 0.0}, "threshold_shift_V": -0.945, "largest_force_left_eV_per_angstrom": 0.097, "dopants": {"La": {"effective_coordination_number": 5.22, "oxygen_bond_angstrom": 2.396, "share_of_its_oxygens_on_Si": 0.25, "share_of_its_oxygens_on_Hf": 0.58}, "Nb": {"effective_coordination_number": 4.64, "oxygen_bond_angstrom": 1.919, "share_of_its_oxygens_on_Si": 0.25, "share_of_its_oxygens_on_Hf": 0.46}}, "Si_O_Si_bridges": 44, "oxygens_on_one_Si": 8, "O_O_bonds": 0}, "structure_from_the_learned_potentials": {"cell_angstrom": [10.5, 10.5, 30.0], "elements": "O O O O O Si Si O O O O O O O Si O O Si O O O Si Si Si Si O O Si O O O Si O Si O O O O O O O Si O O O Si O Si O O Si Si O O Si O Si O O Si Si O O O Si O Si O O Si O Si Hf Hf Hf Hf Hf O O O O Hf O O Hf O Hf Hf Hf O O O O Hf O Hf O O O O O O O O O O O O O O O Hf Hf O Hf O Hf O O O Hf O Hf O O O O Hf O Hf O Hf Hf Hf O O O O O O O O O Hf O O O Nb La O O O Nb Nb Nb Nb O O O O O La O O O O O O O Nb", "tags": "11101111001111100001111010001011000001101101100001000001001011000110000121212121212221212211122211122221221121121221221211112211111121221221221111111111111111111111111111", "positions_angstrom": [[9.934, 7.304, 13.14], [2.445, 7.836, 10.734], [2.072, 4.749, 10.256], [6.349, 4.383, 5.911], [6.967, 8.989, 9.427], [3.27, 7.539, 12.113], [2.523, 4.679, 11.823], [4.81, 7.236, 11.651], [3.03, 7.819, 6.264], [0.044, 4.913, 8.642], [10.282, 0.419, 9.934], [6.636, 4.287, 18.22], [7.79, 10.254, 11.638], [6.491, 5.16, 11.721], [9.942, 8.477, 14.229], [4.617, 9.996, 6.432], [5.6, 1.878, 5.918], [1.66, 4.864, 8.698], [2.139, 3.711, 7.666], [2.589, 6.128, 12.555], [7.42, 7.612, 11.615], [5.634, 3.782, 11.653], [2.484, 8.952, 9.581], [7.954, 4.515, 6.176], [6.204, 6.646, 11.119], [3.749, 8.804, 8.613], [10.024, 2.492, 7.597], [2.183, 3.877, 6.045], [5.998, 2.917, 10.328], [4.959, 3.397, 7.991], [9.476, 9.859, 13.563], [10.302, 1.777, 10.754], [3.728, 3.622, 5.615], [8.817, 10.15, 6.312], [9.662, 0.844, 5.58], [1.021, 2.878, 5.45], [1.15, 9.013, 8.61], [4.045, 4.105, 11.75], [6.312, 6.512, 9.498], [2.187, 6.271, 8.103], [0.684, 4.829, 15.158], [2.821, 1.302, 10.866], [5.723, 0.973, 8.39], [9.41, 8.582, 10.151], [2.564, 10.29, 10.461], [6.803, 7.678, 8.463], [1.872, 5.429, 5.636], [10.202, 9.527, 9.094], [5.679, 7.827, 7.294], [9.286, 8.026, 15.641], [5.149, 3.364, 6.363], [10.038, 2.383, 5.97], [9.385, 9.998, 7.813], [8.171, 4.303, 7.791], [5.798, 0.552, 6.808], [3.638, 1.996, 9.68], [9.48, 3.697, 8.539], [8.848, 3.365, 5.43], [9.544, 1.642, 12.192], [4.233, 8.568, 7.099], [7.922, 8.904, 10.752], [9.488, 3.024, 10.04], [7.244, 10.468, 6.429], [8.555, 5.945, 5.659], [9.135, 7.288, 6.378], [1.389, 2.051, 10.986], [5.114, 2.284, 9.124], [8.223, 7.359, 7.737], [0.26, 7.228, 6.556], [1.817, 6.752, 6.592], [8.934, 8.699, 5.577], [8.596, 0.484, 12.865], [0.984, 1.288, 24.134], [5.179, 4.861, 20.365], [3.578, 3.039, 23.049], [10.416, 8.184, 20.395], [8.827, 6.539, 23.026], [3.357, 4.847, 16.375], [2.462, 4.787, 22.754], [6.18, 6.574, 19.754], [7.707, 4.79, 22.741], [2.574, 2.988, 19.168], [4.949, 3.043, 24.523], [7.391, 10.033, 24.559], [6.243, 1.287, 24.145], [9.077, 10.124, 20.935], [3.579, 6.54, 23.046], [7.864, 2.96, 19.227], [8.825, 10.038, 23.025], [2.136, 3.036, 24.57], [9.167, 4.569, 18.929], [3.924, 6.422, 20.972], [1.443, 4.642, 18.541], [6.244, 4.788, 24.143], [10.194, 3.038, 24.501], [0.988, 4.786, 24.136], [0.976, 8.738, 14.779], [0.995, 8.712, 18.601], [9.252, 1.258, 18.941], [4.989, 1.295, 22.564], [4.989, 8.289, 22.562], [7.392, 6.539, 24.557], [2.134, 6.539, 24.563], [3.801, 10.122, 20.906], [7.708, 8.288, 22.738], [10.236, 1.292, 22.544], [1.079, 6.623, 20.4], [9.943, 2.215, 15.059], [10.236, 8.292, 22.546], [3.782, 3.008, 20.868], [4.185, 4.282, 18.677], [6.245, 8.286, 24.141], [1.351, 2.844, 14.678], [7.392, 3.04, 24.559], [0.988, 8.29, 24.134], [1.12, 3.116, 20.595], [3.577, 10.042, 23.046], [4.948, 10.042, 24.518], [2.487, 9.825, 16.628], [2.133, 10.039, 24.567], [2.593, 10.032, 19.135], [8.803, 8.452, 18.818], [5.174, 1.277, 20.394], [3.801, 1.283, 18.902], [10.195, 6.54, 24.5], [4.948, 6.54, 24.522], [9.049, 2.897, 20.922], [4.945, 8.113, 20.39], [1.127, 10.028, 20.648], [10.355, 1.56, 17.136], [8.411, 2.516, 17.016], [0.014, 4.965, 20.401], [8.825, 3.039, 23.026], [0.079, 1.312, 20.529], [2.46, 1.291, 22.751], [10.236, 4.787, 22.548], [5.935, 2.988, 15.683], [2.463, 8.292, 22.753], [4.986, 4.793, 22.563], [10.253, 10.21, 16.74], [10.192, 10.044, 24.5], [7.707, 1.288, 22.748], [3.218, 8.631, 13.288], [7.911, 10.129, 19.369], [3.877, 8.562, 18.851], [3.427, 3.012, 14.455], [10.397, 6.546, 17.361], [4.631, 1.875, 13.823], [7.967, 6.354, 18.028], [6.034, 2.888, 12.935], [1.406, 3.918, 12.744], [4.501, 0.256, 14.731], [2.683, 9.847, 14.816], [7.881, 2.681, 15.218], [1.555, 5.426, 16.785], [0.487, 8.328, 16.822], [8.212, 4.319, 14.558], [7.646, 1.162, 14.0], [9.11, 6.55, 20.883], [1.272, 1.326, 18.75], [5.971, 5.986, 16.425], [9.842, 5.189, 13.202], [6.287, 9.723, 20.388], [6.681, 1.244, 18.944], [6.325, 3.148, 20.586], [1.817, 0.849, 14.247], [3.751, 1.354, 12.21], [2.093, 7.18, 16.489], [1.521, 2.703, 16.632], [5.202, 4.463, 16.871]]}, "structure_after_r2SCAN": {"cell_angstrom": [10.5, 10.5, 30.0], "elements": "O O O O O Si Si O O O O O O O Si O O Si O O O Si Si Si Si O O Si O O O Si O Si O O O O O O O Si O O O Si O Si O O Si Si O O Si O Si O O Si Si O O O Si O Si O O Si O Si Hf Hf Hf Hf Hf O O O O Hf O O Hf O Hf Hf Hf O O O O Hf O Hf O O O O O O O O O O O O O O O Hf Hf O Hf O Hf O O O Hf O Hf O O O O Hf O Hf O Hf Hf Hf O O O O O O O O O Hf O O O Nb La O O O Nb Nb Nb Nb O O O O O La O O O O O O O Nb", "tags": "11101111001111100001111010001011000001101101100001000001001011000110000121212121212221212211122211122221221121121221221211112211111121221221221111111111111111111111111111", "positions_angstrom": [[10.271, 7.347, 12.585], [2.456, 7.75, 10.684], [2.085, 4.698, 10.242], [6.349, 4.383, 5.911], [6.947, 8.971, 9.428], [3.299, 7.43, 12.044], [2.504, 4.599, 11.82], [4.825, 7.131, 11.561], [3.03, 7.819, 6.264], [0.044, 4.913, 8.642], [10.279, 0.405, 9.929], [6.557, 3.821, 18.153], [7.811, 10.175, 11.582], [6.489, 5.078, 11.668], [10.167, 8.323, 13.84], [4.617, 9.996, 6.432], [5.6, 1.878, 5.918], [1.66, 4.864, 8.698], [2.139, 3.711, 7.666], [2.611, 6.048, 12.543], [7.442, 7.528, 11.576], [5.614, 3.71, 11.653], [2.478, 8.914, 9.583], [7.954, 4.515, 6.176], [6.23, 6.558, 11.07], [3.749, 8.804, 8.613], [10.024, 2.492, 7.597], [2.183, 3.877, 6.045], [5.964, 2.854, 10.323], [4.959, 3.397, 7.991], [9.548, 9.751, 13.467], [10.317, 1.762, 10.749], [3.728, 3.622, 5.615], [8.817, 10.15, 6.312], [9.662, 0.844, 5.58], [1.021, 2.878, 5.45], [1.15, 9.013, 8.61], [4.024, 4.017, 11.759], [6.346, 6.465, 9.449], [2.187, 6.271, 8.103], [0.713, 4.501, 15.172], [2.843, 1.242, 10.873], [5.723, 0.973, 8.39], [9.411, 8.532, 10.092], [2.559, 10.225, 10.495], [6.803, 7.678, 8.463], [1.872, 5.429, 5.636], [10.202, 9.527, 9.094], [5.679, 7.827, 7.294], [9.487, 7.43, 15.033], [5.149, 3.364, 6.363], [10.038, 2.383, 5.97], [9.385, 9.998, 7.813], [8.171, 4.303, 7.791], [5.798, 0.552, 6.808], [3.598, 1.933, 9.635], [9.48, 3.697, 8.539], [8.848, 3.365, 5.43], [9.543, 1.578, 12.169], [4.233, 8.568, 7.099], [7.938, 8.826, 10.72], [9.506, 3.003, 10.027], [7.244, 10.468, 6.429], [8.555, 5.945, 5.659], [9.135, 7.288, 6.378], [1.407, 1.995, 11.004], [5.076, 2.264, 9.115], [8.223, 7.359, 7.737], [0.26, 7.228, 6.556], [1.817, 6.752, 6.592], [8.934, 8.699, 5.577], [8.632, 0.373, 12.799], [0.932, 0.746, 23.917], [5.125, 4.316, 20.19], [3.526, 2.496, 22.832], [10.382, 7.716, 20.176], [8.775, 5.996, 22.809], [3.367, 4.621, 16.297], [2.41, 4.245, 22.537], [6.131, 6.061, 19.642], [7.655, 4.247, 22.525], [2.516, 2.471, 18.936], [4.897, 2.5, 24.306], [7.339, 9.49, 24.342], [6.191, 0.744, 23.929], [9.022, 9.591, 20.709], [3.527, 5.998, 22.83], [7.813, 2.448, 19.069], [8.773, 9.496, 22.808], [2.084, 2.494, 24.354], [9.184, 4.019, 18.756], [3.856, 5.88, 20.752], [1.446, 4.249, 18.437], [6.192, 4.246, 23.926], [10.142, 2.496, 24.284], [0.936, 4.243, 23.919], [1.089, 8.556, 14.612], [0.92, 8.287, 18.359], [9.203, 0.746, 18.718], [4.937, 0.752, 22.347], [4.937, 7.746, 22.346], [7.34, 5.996, 24.34], [2.082, 5.996, 24.346], [3.763, 9.584, 20.679], [7.656, 7.745, 22.522], [10.184, 0.749, 22.328], [1.047, 6.172, 20.215], [9.918, 1.912, 14.934], [10.184, 7.75, 22.329], [3.729, 2.48, 20.648], [4.128, 3.76, 18.486], [6.193, 7.743, 23.924], [1.336, 2.578, 14.564], [7.34, 2.497, 24.342], [0.936, 7.747, 23.917], [1.071, 2.59, 20.368], [3.525, 9.499, 22.829], [4.896, 9.499, 24.301], [2.546, 9.581, 16.55], [2.081, 9.497, 24.35], [2.574, 9.524, 18.891], [8.78, 8.005, 18.541], [5.118, 0.76, 20.193], [3.758, 0.778, 18.692], [10.143, 5.997, 24.284], [4.896, 5.998, 24.306], [8.998, 2.331, 20.726], [4.863, 7.587, 20.194], [1.093, 9.519, 20.438], [10.31, 1.119, 16.95], [8.37, 2.127, 16.882], [0.026, 4.474, 20.212], [8.773, 2.497, 22.809], [0.03, 0.789, 20.318], [2.408, 0.748, 22.534], [10.184, 4.244, 22.331], [5.916, 2.669, 15.546], [2.411, 7.75, 22.536], [4.934, 4.251, 22.346], [10.14, 9.774, 16.471], [10.14, 9.502, 24.283], [7.655, 0.745, 22.531], [3.323, 8.535, 13.2], [7.849, 9.629, 19.148], [3.798, 8.004, 18.625], [3.408, 2.839, 14.426], [10.335, 6.173, 17.166], [4.695, 1.762, 13.839], [7.938, 5.855, 18.064], [6.056, 2.83, 12.92], [1.378, 3.854, 12.737], [4.555, 0.118, 14.694], [2.778, 9.672, 14.745], [7.932, 2.468, 15.101], [1.57, 5.124, 16.748], [0.424, 7.938, 16.577], [8.258, 4.152, 14.573], [7.605, 0.97, 13.895], [9.062, 6.038, 20.594], [1.209, 0.816, 18.527], [6.009, 5.604, 16.386], [9.912, 5.346, 13.394], [6.235, 9.178, 20.144], [6.628, 0.753, 18.758], [6.279, 2.603, 20.441], [1.84, 0.619, 14.135], [3.804, 1.286, 12.182], [2.042, 6.899, 16.305], [1.502, 2.312, 16.518], [5.175, 4.098, 16.759]]}, "run_times": ["melt and quench of 2 cells with the learned potential PET-MAD, 64 runs (170 atoms): 2,543 to 5,488 s each on 4 vCPUs (AMD EPYC, Intel Xeon).", "r²SCAN relaxation, 128 runs (170 atoms): 110 to 845 s each on 16 vCPUs (AMD EPYC, Intel Xeon).", "HSE06 single point, 4 runs (170 atoms): 463 to 545 s each on 16 vCPUs (AMD EPYC)."]}